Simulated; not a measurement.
{"formula": "LaInO3", "space_group": "P2_1/m", "property": "refractive index and optical absorption", "method": {"name": "r²SCAN by independent particles, moved to HSE06's gap, without excitons, local fields, phonons or spin–orbit coupling", "program": "dft", "known_error": "In our tests on 54 crystals with direct gaps over 1.2 eV, it missed the refractive index measured below the gap by 3% on average, while Abbe numbers were about a quarter too high, and absorption near the edge was often only half the measured."}, "notes": ["r²SCAN misplaces the f levels of La, so the transitions from or to them are unreliable.", "The onsets share the error of HSE06's gap. In our tests on 31 oxides and halides of Zn, Cd, Ga, In, Ge, Sn or Sb, HSE06's gap was nearly always narrower than the measured one, by 0.55 eV on average.", "The remaining notes are on the crystal's structure and ground state.", "The gap in r²SCAN is typically 20 to 30% too narrow, by our tests."], "structure": {"cell": {"a": 6.135, "b": 4.114, "c": 6.7, "beta": 105.23}, "sites": [["La", "2e", 0.0231, 0.25, 0.2475], ["In", "2e", 0.4919, 0.25, 0.6941], ["O", "2e", 0.1468, 0.25, 0.6531], ["O", "2e", 0.4504, 0.25, 0.3567], ["O", "2e", 0.8125, 0.25, 0.9005]], "relaxed_in": "r²SCAN", "starting_structure": "a calculated one from the Alexandria database"}, "values": {"refractive_index_at_long_wavelengths": 1.94, "electronic_permittivity": 3.76, "refractive_index_at_589_nm": 1.98, "refractive_index_at_589_nm_by_polarisation": {"at 24° from c": 1.94, "along b": 1.98, "at 39° from a": 2.03}, "birefringence_at_long_wavelengths": 0.089, "birefringence_at_589_nm": 0.095, "abbe_number": 31, "onset_of_direct_absorption_at_1_per_μm_eV": 4.25, "onset_above_band_gap_eV": 0.42, "onset_of_direct_absorption_at_10_per_μm_eV": 4.88, "direct_absorption_at_589_nm_per_μm": 0, "efficiency_of_an_ideal_solar_cell_0.5_μm_thick_by_direct_absorption_percent": 0.0}, "ground_state": {"method": "r²SCAN", "program": "dft", "energy_above_hull_meV_per_atom": 82, "magnetic_order": "none"}, "notes_on_the_results": {"notes": ["Every transition is moved up by 0.98 eV, which makes the least direct gap 4.21 eV, as in HSE06. The band gap in HSE06 is 3.82 eV, and without phonons nothing is absorbed between the two.", "The transition across r²SCAN's least direct gap, at Γ, is allowed: its Kane energy 2|p|²/m is 1.60 eV, as a mean over polarisations. Another strong transition lies only 0.10 eV higher, and isn't counted.", "Some polarisation reaches 1 per μm at 4.21 eV, and at 4.64 eV all of them do, a spread of 0.43 eV. The first polarisation lies at 3° from c and the last nearly perpendicular to the bc plane, 86° apart.", "Up to 11 eV, the mean ε₂, smoothed by 0.1 eV, has peaks of 4.4 at 7.7 eV and 4.3 at 10.0 eV.", "The remaining notes are on the crystal's structure and ground state.", "The crystal lies 82 meV per atom above another structure of this formula, a measured one (COD 2013696) in space group Pnma."]}, "run_times": {"this_property": ["HSE06 single point with band energies (10 atoms, 54 k-points, bands at 9 k-points): 12 s on 16 vCPUs (AMD EPYC).", "r²SCAN single point with independent-particle optics (10 atoms, 120 k-points, 60-point k-mesh for the optics, 100 bands, k·p interpolation between the k-points): 24 s on 4 vCPUs (AMD EPYC).", "r²SCAN single point with independent-particle optics (10 atoms, 120 k-points, 1 k-point for the optics, 42 empty bands): 10 s on 4 vCPUs (AMD EPYC).", "Together these used 5.5 vCPU-minutes."]}}